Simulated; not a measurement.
{"formula": "Sc6Mg7", "space_group": "R-3m", "property": "orbital make-up of the electronic states", "method": {"name": "r²SCAN, with Löwdin's projections of the states", "program": "our DFT code", "known_error": "In our tests on 61 crystals, our DFT code and VASP agreed within 0.05 eV on a centre and 1 point on a share nine times in ten, but another choice of orbitals often changes a share by 10 to 60% of itself, and typically moves a centre by 0.1 eV, or by 0.3 for an early metal's d and 0.7 for a metal's p."}, "notes": ["Our DFT code projects the states on free atoms' orbitals, made orthogonal by Löwdin's method, and our own script averages over energy, so counts and shares are approximate.", "A shell's centre is the mean energy of the middle 80% of its filled states, over all its element's atoms, and its marks are the means around their 10% and 90% points. Its count includes its share of the bonds, so a formally empty shell has one too.", "Energies are from the Fermi level, and states are counted down to −17 eV. A shell may have gaps between its marks, so its centre is a mean and needn't be a level. Weight in a distant band can pull a mark far out, and the centre too.", "Densities of states are of both spins, and are converged to about 5%, except beside narrow peaks and in dips. Those at the Fermi level are averaged over about 0.1 eV, so beside a steep edge they take in its tail.", "The rest of the states lies in shells that aren't named, such as most elements' outer s, or in no orbital, as between the atoms. Most metals' empty p shells aren't projected on, so their neighbours' counts and shares take in part of that weight.", "The d shell of Sc is wide enough to take in part of the neighbours' states, so its weight in the filled states and at the Fermi level can be too high."], "values": {"filled_shells": {"Sc 3d": {"electrons_per_atom": 1.9, "centre_eV": -0.79, "lower_mark_eV": -2.5, "upper_mark_eV": -0.1}}, "states_at_the_fermi_level_per_eV_per_atom": 1.18, "mean_states_per_eV_per_atom_in_ranges_from_the_fermi_level": {"−1.5 to 0 eV": 0.8, "−0.3 to 0 eV": 1.21, "0 to 0.3 eV": 1.48, "0 to 1.5 eV": 1.03}, "shares_at_the_fermi_level_percent": {"Sc 3d": 72, "the rest": 28}, "states_at_the_fermi_level_per_eV_per_atom_of_its_element": {"Sc 3d": 1.84}}, "structure": {"cell": {"a": 5.792, "c": 31.765}, "sites": [["Sc", "6c", 0, 0, 0.1654], ["Sc", "6c", 0, 0, 0.3494], ["Sc", "6c", 0, 0, 0.4545], ["Mg", "3a", 0, 0, 0], ["Mg", "18h", 0.1644, 0.8356, 0.743]], "relaxed_in": "r²SCAN", "starting_structure": "a calculated one from the Alexandria database"}, "ground_state": {"method": "r²SCAN", "program": "our DFT code", "energy_above_hull_meV_per_atom": 75, "magnetic_order": "none"}, "notes_on_the_results": {"notes": ["Within 1.5 eV of the Fermi level the density of states, per eV and atom and averaged over about 0.1 eV, is highest (1.61) at +0.25 eV. It stays above half of that from −0.53 to +0.62 eV. Within 1.5 eV of the Fermi level it is lowest (0.53) at −1.00 eV."]}, "run_times": {"this_property": ["Our DFT code, r²SCAN single point with density of states (13 atoms, 7×7×7 k-mesh, 13×13×13 k-mesh for the density of states): 21 s on 16 vCPUs (AMD EPYC)."]}}